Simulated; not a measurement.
{"formula": "CaSiO3", "space_group": "Imma", "property": "dielectric response", "method": {"name": "r²SCAN perturbation theory, at 0 K", "program": "dft", "known_error": "In our tests against measurements, in r²SCAN, electronic permittivities of main-group and closed-shell compounds were typically 4% too high (65 crystals), and static ones under 20 were 4% off (85, mostly measured at room temperature)."}, "notes": ["The indices and the reflectance, at normal incidence, hold well below the gap and above the vibrations, and the polarisability is by Clausius and Mossotti's relation. A single permittivity is a mean over directions, and the single index and the reflectance follow from the mean electronic permittivity. The principal indices are listed lowest first, and the birefringence is their spread.", "Tensors have x along a and y in the plane of a and b, and a Born tensor is that of the atom at its site's listed position, with a row for each direction of the field. An element's sites are numbered in the structure's order.", "The listed frequencies are harmonic, at Γ and transverse, with each degenerate set given once. Stability away from Γ wasn't calculated.", "The remaining notes are on the crystal's structure and ground state.", "The gap in r²SCAN is typically 20 to 30% too narrow, by our tests."], "caution": "Some of these results are doubtful; see the notes after them.", "values": {"static_permittivity": 18.6, "electronic_permittivity": 3.55, "ionic_permittivity": 15.1, "refractive_index": 1.88, "principal_refractive_indices": [1.882, 1.884, 1.888], "birefringence": 0.006, "reflectance_below_the_gap": 0.094, "electronic_polarisability_Å3_per_formula_unit": 5.0, "static_permittivity_tensor": [[19.5, 0, 0], [0, 18.4, 0], [0, 0, 17.9]], "electronic_permittivity_tensor": [[3.55, 0, 0], [0, 3.54, 0], [0, 0, 3.56]], "born_charges_e": [{"site": "Ca", "mean": 2.56, "tensor": [[2.56, 0, 0], [0, 2.54, 0], [0, 0, 2.58]]}, {"site": "Si", "mean": 4.12, "tensor": [[4.11, 0, 0], [0, 4.11, 0.02], [0, -0.03, 4.14]]}, {"site": "O1", "mean": -2.22, "tensor": [[-1.81, 0, 0], [0, -3.02, 0], [0, 0, -1.84]]}, {"site": "O2", "mean": -2.23, "tensor": [[-2.43, 0, -0.6], [0, -1.82, 0], [-0.6, 0, -2.44]]}], "infrared_active_frequencies_cm-1": [241, 245, 261, 363, 388, 415, 416, 422, 593, 599, 722, 734, 735], "permittivity_that_each_adds": [3.02, 2.7, 2.37, 0.0, 0.04, 2.13, 2.23, 2.07, 0.0, 0.0, 0.17, 0.18, 0.16], "other_optical_frequencies_cm-1": [24, 59, 140, 240, 243, 253, 372, 454, 463, 554, 558, 566, 596, 916], "highest_polar_longitudinal_frequency_cm-1": 895}, "measured": ["Measured on CaSiO3 (wollastonite, P-1): refractive index 1.63 (at 589 nm).", "Measured on CaSiO3 (amorphous): refractive index 1.628 (at 589 nm, glass).", "Measured on CaSiO3 (phase not stated): refractive index 1.63 (powder).", "Measured on CaSiO3 (wollastonite, P-1): size of the birefringence 0.014 (at 589 nm, gamma minus alpha).", "Measured on CaSiO3 (wollastonite, P-1): size of the birefringence 0.014 (single crystal, at 589 nm).", "Measured on CaSiO3 (wollastonite, P-1): static permittivity 6.17 (293 K).", "Measured on CaSiO3 (wollastonite, P-1): static permittivity 6.6 (ceramic, at 1 MHz)."], "structure": {"cell": {"a": 5.051, "b": 7.124, "c": 5.062}, "sites": [["Ca", "4e", 0, 0.25, 0.5005], ["Si", "4a", 0, 0, 0], ["O", "4e", 0, 0.25, 0.0295], ["O", "8g", 0.25, 0.515, 0.25]], "relaxed_in": "r²SCAN", "starting_structure": "a guess, made by putting other elements into a known structure and scaling its cell"}, "ground_state": {"method": "r²SCAN", "program": "dft", "energy_above_hull_meV_per_atom": 194, "magnetic_order": "none"}, "notes_on_the_results": {"notes": ["Of the 15.1 that the ions add to the mean permittivity, 3.02 comes from the vibration at 241 cm⁻¹ (kinetic energy 63% Ca and 33% O), 2.70 from that at 245 cm⁻¹ (64% Ca and 31% O) and 2.37 from that at 261 cm⁻¹ (64% Ca and 31% O). The polar vibrations' mean frequency, weighted by what each adds and taken over inverse squares, is 298 cm⁻¹.", "The lowest optical vibration's kinetic energy is 100% O, and the highest one's 100% O.", "The lowest vibration at Γ, at 24 cm⁻¹, is too near zero to tell whether the crystal would distort.", "The structure's symmetry forbids piezoelectricity.", "The remaining notes are on the crystal's structure and ground state.", "The crystal's relaxation began in space group Pnma with 20 atoms in the primitive cell, and ended within 0.03 Å of the higher symmetry of space group Imma.", "The crystal lies 194 meV per atom above another structure of this formula, a measured one (COD 9005777) in space group P-1."]}, "run_times": {"this_property": ["r²SCAN DFPT Γ-point phonons, permittivity and Born charges with their ground state (10 atoms, 5×5×5 k-mesh): 51 s on 16 vCPUs (AMD EPYC)."]}}